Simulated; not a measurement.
{"formula": "Y12Co6Te", "space_group": "Im-3", "property": "electric field gradients and quadrupole couplings", "method": {"name": "r²SCAN", "program": "dft", "known_error": "In our tests on 74 crystals, none a known magnet or with a U, 83 quadrupole couplings lay typically 10% from the measured ones, but small ones can be far off, and in four salts with nearly degenerate d orbitals Fe's Mössbauer splittings were mostly 1.6 to 3 times too large."}, "notes": ["The gradients are for atoms at rest. Vzz is the tensor's principal value of largest size. A coupling is the size of eQVzz/h, for the isotope's tabulated quadrupole moment Q (Stone, IAEA, INDC(NDS)-0833, 2021).", "Spin–orbit coupling is left out, which can move the gradients at and beside Te. In our tests it moved some heavy elements' by next to nothing, and Bi's in Bi₂Se₃ by over half.", "The gradients are those of the magnetic state, whose order, uneven filling of the orbitals or slight distortion can give a site a gradient or an asymmetry that the structure's symmetry forbids. Where it makes a site's atoms differ, the largest is given. An NQR line leaves out the hyperfine field of that order, which would split it.", "The remaining notes are on the crystal's structure and ground state.", "r²SCAN can give a metal moments that are too large, or that the real one lacks, and can choose the wrong order."], "caution": "Some of these results are doubtful; see the notes after them.", "values": {"sites": {"Y": {"Vzz_1e21_V_per_m2": -6.74, "asymmetry": 0.62}, "Co": {"Vzz_1e21_V_per_m2": -5.89, "asymmetry": 0.93, "Vzz_axis": "along ⟨100⟩", "isotope": "59Co", "quadrupole_coupling_size_MHz": 59.9, "highest_NQR_line_MHz": 11.6}, "Te": {"Vzz_1e21_V_per_m2": 0.0}}}, "structure": {"cell": {"a": 9.754}, "sites": [["Y", "24g", 0, 0.1959, 0.306], ["Co", "12e", 0.1109, 0, 0.5], ["Te", "2a", 0, 0, 0]], "relaxed_in": "r²SCAN", "starting_structure": "a calculated one from the Alexandria database"}, "ground_state": {"method": "r²SCAN", "program": "dft", "energy_above_hull_meV_per_atom": 31, "magnetic_order": "ferromagnetic"}, "notes_on_the_results": {"notes": ["By Löwdin's projections, Co's d orbitals hold 7.94 electrons, and dxy + dx²−y² − (dxz + dyz)/2 − dz² is −0.05, with z along the axis of Vzz. These counts move charge from anions to cations, so they compare only between sites with like neighbours, and to about 0.03 electron. A positive imbalance makes Vzz more positive, but uneven p orbitals, which aren't counted, often outweigh it.", "At Y, a coarser mesh of k-points may change the gradient by up to a quarter, or by 0.04 × 10²¹ V/m² where it is small.", "Where the asymmetry is near 1, Vzz's sign and axis say little."]}, "run_times": {"this_property": ["r²SCAN single point with electric field gradients, 2 runs (19 atoms, spin-polarised): 56 s (6×6×6 k-mesh) and 98 s (8×8×8 k-mesh) on 16 vCPUs (AMD EPYC).", "r²SCAN single point (19 atoms, 6×6×6 k-mesh, spin-polarised): 63 s on 16 vCPUs (AMD EPYC).", "Together these used 58 vCPU-minutes."]}}